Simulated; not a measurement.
{"formula": "BiAuO3", "space_group": "Pnma", "property": "refractive index and optical absorption", "method": {"name": "r²SCAN+rVV10 by independent particles, moved to HSE06's gap, without excitons, local fields, phonons or spin–orbit coupling", "program": "dft", "known_error": "In our tests on 54 crystals with direct gaps over 1.2 eV, it missed the refractive index measured below the gap by 3% on average, while Abbe numbers were about a quarter too high, and absorption near the edge was often only half the measured."}, "notes": ["Local fields would lower the index and the absorption most for light polarised perpendicular to its layers. In our tests on four layered semiconductors, that index less the one within the layers was 0.2 to 0.6 too high, so a large birefringence may be half the real one, and a small one many times too small or of the wrong sign. If p, d or f levels of Bi and Au form a band edge, spin–orbit coupling mixes them, which can brighten a weak or forbidden transition, though not one that parity forbids.", "The onsets share the error of HSE06's gap. In our tests on 150 semiconductors to which it gave 1 to 4 eV, HSE06 missed the measured gap by 0.3 eV on average, and was up to about 1 eV too narrow in ionic ones.", "Coordinates of k are in the reciprocal axes of the conventional cell.", "The remaining notes are on the crystal's structure and ground state.", "In our tests on compounds of Rh, Ir, Pd, Pt or Au with oxygen or a halogen, the gap in r²SCAN+rVV10 was typically 30 to 50% narrower than HSE06's, which may itself be too wide."], "caution": "Some of these results are doubtful; see the notes after them.", "structure": {"cell": {"a": 7.458, "b": 6.935, "c": 5.59}, "sites": [["Bi", "4c", 0.0915, 0.25, 0.4824], ["Au", "4a", 0, 0, 0], ["O", "4c", 0.4291, 0.25, 0.657], ["O", "8d", 0.1212, 0.5467, 0.6875]], "relaxed_in": "r²SCAN+rVV10", "starting_structure": "a calculated one from the Alexandria database"}, "values": {"refractive_index_at_long_wavelengths": 2.57, "electronic_permittivity": 6.59, "refractive_index_at_589_nm": 2.83, "refractive_index_at_589_nm_by_polarisation": {"along a": 2.5, "along b": 2.94, "along c": 3.03}, "birefringence_at_long_wavelengths": 0.353, "birefringence_at_589_nm": 0.528, "abbe_number": null, "onset_of_direct_absorption_at_1_per_μm_eV": 2.16, "onset_above_band_gap_eV": 0.13, "onset_of_direct_absorption_at_10_per_μm_eV": 3.27, "direct_absorption_at_589_nm_per_μm": 0.42, "efficiency_of_an_ideal_solar_cell_0.5_μm_thick_by_direct_absorption_percent": 18.3}, "ground_state": {"method": "r²SCAN+rVV10", "program": "dft", "energy_above_hull_meV_per_atom": 40, "magnetic_order": "none"}, "notes_on_the_results": {"notes": ["Every transition is moved up by 0.89 eV, which makes the least direct gap 2.05 eV, as in HSE06. The band gap in HSE06 is 2.02 eV, and without phonons nothing is absorbed between the two.", "The transition across r²SCAN+rVV10's least direct gap, at the zone-boundary point k = (0.5, 0, 0.5), is forbidden or nearly so: its Kane energy 2|p|²/m is under 0.01 eV. The first transition at that point whose mean Kane energy is 1 eV or more lies 1.52 eV higher.", "The polarisations' onsets lie close together: their spread, from where one reaches 1 per μm to where all do, is 0.06 eV.", "Up to 9 eV, the mean ε₂, smoothed by 0.1 eV, has peaks of 10 at 5.3 eV and 8.8 at 6.2 eV.", "Light of 589 nm lies above the direct gap, so the index there is the real part of a complex one, which we haven't tested and which can change fast with the wavelength. The mean index rises by 0.1828 from 656 to 486 nm, for an Abbe number of 10.0, which doesn't count, since the crystal absorbs at or near those wavelengths.", "Sunlight (AM1.5G) offers 14.0 mA/cm² above the band gap of 2.02 eV, of which a film 500 nm thick on a mirror, with no reflection at its front, absorbs 11.6. With only the radiative loss of a perfect absorber with that gap, a film's efficiency would be 18.3%.", "Spin–orbit coupling, which is left out, widens the least direct gap by 0.05 eV, and may move the onsets by as much.", "The remaining notes are on the crystal's structure and ground state.", "Another structure of this formula, one built by analogy with a form of LaAuO₃, in space group Pbcm, lies 34 meV per atom below the crystal."]}, "run_times": {"this_property": ["HSE06 single point with band energies (20 atoms, 54 k-points, bands at 8 k-points): 30 s on 16 vCPUs (AMD EPYC).", "r²SCAN+rVV10 single point with independent-particle optics (20 atoms, 72 k-points, 36-point k-mesh for the optics, 166 bands, k·p interpolation between the k-points): 77 s on 4 vCPUs (AMD EPYC).", "r²SCAN+rVV10 single point with independent-particle optics (20 atoms, 72 k-points, 1 k-point for the optics, 27 empty bands): 36 s on 4 vCPUs (AMD EPYC).", "Together these used 16 vCPU-minutes."]}}